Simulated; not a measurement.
{"formula": "C8H10N4O5", "space_group": "P-1", "property": "refractive index and optical absorption", "method": {"name": "r²SCAN+rVV10 by independent particles, moved to HSE06's gap, without excitons, local fields, phonons or spin–orbit coupling", "program": "dft", "known_error": "In our tests on three crystals of molecules or rare-gas atoms the refractive index was 6 to 9% too high, partly because their relaxed cells are denser than the measured ones."}, "notes": ["Local fields, which are strong in a molecule or a molecular ion, would lower the index most along its bonds, and can halve the birefringence, though they hardly changed a carbonate's.", "The onsets rest on HSE06's gap, which is too narrow in such crystals, and leave out excitons, which lower a real edge and so take back much of that error, or reverse it. In our two tests, that gap lay 0.3 and 0.4 eV above the measured edge of absorption.", "Coordinates of k are in the reciprocal axes of the conventional cell.", "The remaining notes are on the crystal's structure and ground state.", "In a crystal of molecules, the gap in r²SCAN+rVV10 was typically 35 to 45% narrower than by G₀W₀ in our tests."], "structure": {"cell": {"a": 5.438, "b": 5.935, "c": 15.514, "alpha": 98.93, "beta": 93.15, "gamma": 100}, "sites": [["C", "2i", 0.0862, 0.2244, 0.3983], ["C", "2i", 0.0866, 0.2099, 0.9247], ["C", "2i", 0.1455, -0.0015, 0.7768], ["C", "2i", 0.1723, 0.0183, 0.8668], ["C", "2i", 0.1935, 0.8156, 0.631], ["C", "2i", 0.2942, 0.8631, 0.9034], ["C", "2i", 0.3449, 0.6757, 0.7595], ["C", "2i", 0.3808, 0.6911, 0.8491], ["H", "2i", -0.0041, 0.2647, 0.5261], ["H", "2i", 0.067, 0.1192, 0.7427], ["H", "2i", 0.1337, 0.5478, 0.0708], ["H", "2i", 0.1728, 0.7382, 0.1708], ["H", "2i", 0.281, 0.6773, 0.5991], ["H", "2i", 0.2883, 0.9787, 0.6138], ["H", "2i", 0.3108, 0.2712, 0.5115], ["H", "2i", 0.3196, 0.8784, 0.9739], ["H", "2i", 0.4075, 0.5455, 0.714], ["H", "2i", 0.4769, 0.5693, 0.8757], ["O", "2i", 0.0329, 0.6806, 0.3387], ["O", "2i", 0.1863, 0.273, 1.0005], ["O", "2i", 0.2459, 0.2159, 0.3455], ["O", "2i", 0.3807, 0.759, 0.421], ["O", "2i", 0.3867, 0.7406, 0.2799], ["N", "2i", 0.0947, 0.6938, 0.1079], ["N", "2i", 0.1343, 0.2632, 0.485], ["N", "2i", 0.2315, 0.8296, 0.7256], ["N", "2i", 0.2681, 0.7264, 0.3464]], "relaxed_in": "r²SCAN+rVV10", "starting_structure": "a measured one from the Crystallography Open Database"}, "values": {"refractive_index_at_long_wavelengths": 1.71, "electronic_permittivity": 2.92, "refractive_index_at_589_nm": 1.74, "refractive_index_at_589_nm_by_polarisation": {"at 42° from b": 1.56, "at 33° from a": 1.77, "nearly perpendicular to the ab plane": 1.89}, "birefringence_at_long_wavelengths": 0.303, "birefringence_at_589_nm": 0.33, "abbe_number": 29, "onset_of_direct_absorption_at_1_per_μm_eV": 4.24, "onset_above_band_gap_eV": 0.09, "onset_of_direct_absorption_at_10_per_μm_eV": 4.81, "direct_absorption_at_589_nm_per_μm": 0, "efficiency_of_an_ideal_solar_cell_0.5_μm_thick_by_direct_absorption_percent": 0.0}, "ground_state": {"method": "r²SCAN+rVV10", "program": "dft", "energy_above_hull_meV_per_atom": 308, "magnetic_order": "none"}, "notes_on_the_results": {"notes": ["Every transition is moved up by 1.25 eV, which makes the least direct gap 4.15 eV, as in HSE06. That is also its band gap, to within 0.02 eV.", "The transition across r²SCAN+rVV10's least direct gap, at the zone-boundary point k = (0, 0.5, −0.5), is forbidden or nearly so: its Kane energy 2|p|²/m is under 0.01 eV. The first transition at that point whose mean Kane energy is 1 eV or more lies 2.31 eV higher.", "Some polarisation reaches 1 per μm at 4.19 eV, and at 4.40 eV all of them do, a spread of 0.22 eV. The first polarisation lies at 19° from b and the last at 23° from a, 88° apart.", "Up to 11 eV, the mean ε₂, smoothed by 0.1 eV, has 5 peaks, of which the lowest in energy and the most prominent are 2.7 at 5.9 eV, 4.7 at 7.0 eV, 1.6 at 8.2 eV and 1.4 at 10.5 eV."]}, "run_times": {"this_property": ["HSE06 single point with band energies (54 atoms, 24 k-points, bands at 5 k-points): 52 s on 32 vCPUs (Intel Xeon).", "r²SCAN+rVV10 single point with independent-particle optics (54 atoms, 40 k-points, 20-point k-mesh for the optics, 215 bands, k·p interpolation between the k-points): 50 s on 16 vCPUs (Intel Xeon).", "r²SCAN+rVV10 single point with independent-particle optics (54 atoms, 40 k-points, 1 k-point for the optics, 74 empty bands): 47 s on 16 vCPUs (Intel Xeon).", "Together these used 54 vCPU-minutes."]}}